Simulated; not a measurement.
{"formula": "Tb4RhCd", "space_group": "F-43m", "property": "plasma frequency and Fermi velocity", "method": {"name": "r²SCAN", "program": "Our DFT code and BoltzTraP2 26.3.1", "known_error": "In our tests on 28 metals, its plasma frequencies missed the measured ones by 13% in the median and were mostly too high, most of all in the magnets Fe and FeSn, at 1.7 and 2.6 times the measured."}, "notes": ["BoltzTraP2 interpolated the bands from 220 irreducible k-points. The sums over the Fermi surface are at 300 K, without spin–orbit coupling. The plasma frequency is Drude's, unscreened. All electrons are taken to have one mean free path λ, which isn't calculated. Correlations that make electrons heavier are left out.", "The remaining notes are on the crystal's structure and ground state.", "Tb is calculated as trivalent, with its 4f electrons held in the core, so their moment and levels are left out. Its PAW file is pslibrary's, regenerated with an added f projector that was set by agreement with VASP."], "structure": {"cell": {"a": 13.58}, "sites": [["Tb", "16e", 0.0992, 0.0992, 0.0992], ["Tb", "24f", 0.3132, 0, 0], ["Tb", "24g", 0.5603, 0.25, 0.25], ["Rh", "16e", 0.8922, 0.8922, 0.8922], ["Cd", "16e", 0.3303, 0.3303, 0.3303]], "relaxed_in": "r²SCAN", "starting_structure": "a calculated one from the Materials Project"}, "values": {"plasma_frequency_eV": 1.73, "rms_fermi_velocity_1e5_m_per_s": 2.06, "resistivity_times_mean_free_path_1e-16_ohm_m2": 36.9}, "ground_state": {"method": "r²SCAN", "program": "our DFT code", "energy_above_hull_meV_per_atom": 0, "magnetic_order_without_4f_moments": "none"}, "notes_on_the_results": {"notes": ["On their own k-mesh, these sums have 0.70 states per eV and atom at the Fermi level."]}, "run_times": {"this_property": ["Our DFT code, r²SCAN single point with band energies, 9 runs (24 atoms, 4×4×4 k-mesh): from 15 s (bands at 10 k-points) to 3.4 min (bands at 320 k-points) on 16 vCPUs (AMD EPYC), summing to 16 min.", "BoltzTraP2, band interpolation and Boltzmann transport, 5 runs (24 atoms): from 3 s (11 bands, 10 irreducible k-points) to 7 s (12 bands, 220 irreducible k-points) on 4 vCPUs (AMD EPYC), summing to 21 s.", "Together these used 4.4 vCPU-hours."]}}